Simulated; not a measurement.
{"material": "amorphous Zr₅₃Hf₂₆La₂₁ oxide", "family": "amorphous high-κ oxides", "design": {"base": "Zr", "second": "La", "second_percent": 21, "third": "Hf", "third_percent": 26, "fourth": null, "fourth_percent": 0, "nitrogen": 0}, "nominal_atomic_percent": {"Hf": 8.98, "La": 7.25, "O": 65.46, "Zr": 18.31}, "method": "One cell of this glass, which learned potentials quenched from the melt and DFT then relaxed. One cell's values scatter about the glass's. Springs kept the hot anions from pairing. So fast a quench leaves more disorder than a real glass has, and the composition may really crystallise or unmix. VASP then calculated the cells in r²SCAN+rVV10 at one k-point, without spin. A cell counts as relaxed if no force is over 0.15 eV/Å. A learned potential proposes how the ions follow a strain or a field, and directions in which it slides are pinned. That can leave one cell's modulus a fifth too high. The moduli are Voigt's averages, an upper bound. Neighbours are counted within 1.32 times the cation's usual distance to its three nearest anions, and their means are over the cations. The mean bond length averages each kind of bond's median. The formation energy is from the elements' crystals and molecules, whose runs had their own cutoff and k-meshes, with no correction. The electrons' responses are plain r²SCAN's. The spectrum is of independent electrons on a finer mesh, with the empty bands raised by HSE06's shift. Tauc's line is fitted where α is 30,000 to 200,000 per cm, and no gap is given where it ends well below the cells' lowest transitions. The index is at 633 nm, from ε∞ in a finite field, with that spectrum's dispersion.", "check_against_measurements": {"summary": "Against measurements on dense films and bulk glasses of oxides and oxynitrides, this method's mean error, and its root-mean-square error in a change, were: density 1% low and 5% (45 cases); Young's modulus 18% low and 21% (29 cases); index 1% high and 3% (34 cases); dielectric constant κ 3% low and 37% (76 cases); Tauc gap 13% low and 23% (31 cases, and 1 with no value). Over amorphous materials of all sorts, they were 1% high and 2% for 50 bond lengths, and 1% high and 13% for 53 coordination numbers. No formation energy or thermal conductivity was compared.", "properties": {"density": {"bar": "met", "least_change_taken_as_resolved": "12%"}, "Young's modulus": {"bar": "missed, with an error in a change of 21% (23% among films), against a bar of 11% and 64% for predicting no change", "least_change_taken_as_resolved": "26%"}, "refractive index": {"bar": "missed, with an error in a change of 4.1% among films, against a bar of 3.5% and 19% for predicting no change", "least_change_taken_as_resolved": "7%"}, "dielectric constant κ": {"bar": "missed, with an error in a change of 37% (45% among films), against a bar of 15% and 90% for predicting no change", "least_change_taken_as_resolved": "57%"}, "Tauc gap": {"bar": "missed, with an error in a change of 23%, against a bar of 9% and 39% for predicting no change", "least_change_taken_as_resolved": "26%"}, "mean bond length": {"bar": "missed, with an error in a change of 2.7% among films, against a bar of 2% and 22% for predicting no change", "least_change_taken_as_resolved": "4%"}, "mean coordination number": {"bar": "missed, with an error in a change of 13% (15% among films), against a bar of 10% and 69% for predicting no change", "least_change_taken_as_resolved": "17%"}}}, "known_limit": "In the comparison with measurements, five of nine films with much La or Zr had a calculated κ of 1.6 to 1.8 times the measured one, though two of LaLuO₃ had a third too little. So a rise in κ that comes from adding either may not be real.", "atoms_in_the_cell": {"Hf": 9, "La": 6, "O": 65, "Zr": 19}, "density_g_per_cm3": 6.508, "youngs_modulus_gpa": 126.495, "mean_coordination": 6.441, "mean_bond_length_angstrom": 2.188, "formation_energy_ev_per_atom": -3.706, "static_dielectric_constant": 22.501, "refractive_index": 2.112, "tauc_gap_ev": 5.226, "bulk_modulus_gpa": 117.724, "shear_modulus_gpa": 47.882, "electronic_dielectric_constant": 4.32, "hse06_gap_between_levels_at_gamma_ev": 5.174, "failures": [], "structure_from_the_learned_potential": {"cubic_cell_side_angstrom": 11.014, "positions_angstrom": {"Hf": [[3.454, 6.197, 8.501], [10.84, 8.65, 3.082], [10.832, 6.822, 9.272], [5.72, 2.311, 3.579], [5.297, 7.905, 5.95], [1.55, 0.808, 7.904], [5.396, 7.388, 0.547], [2.475, 3.176, 4.791], [9.056, 3.785, 4.677]], "La": [[4.776, 0.459, 6.591], [10.97, 0.884, 4.437], [3.367, 9.815, 2.701], [8.015, 2.323, 8.458], [1.746, 8.69, 6.064], [7.364, 10.056, 3.71]], "O": [[7.56, 4.435, 7.555], [2.289, 4.651, 3.437], [1.84, 4.758, 6.133], [8.296, 0.182, 7.823], [0.109, 10.849, 6.655], [9.612, 10.044, 3.972], [0.12, 5.027, 8.545], [0.433, 2.482, 8.693], [9.132, 2.094, 3.438], [1.781, 3.134, 0.731], [4.641, 4.732, 7.622], [10.649, 1.252, 1.19], [3.806, 7.532, 2.277], [2.356, 0.261, 0.973], [5.084, 6.632, 9.478], [9.539, 2.682, 6.366], [4.029, 5.666, 0.69], [3.616, 7.463, 7.001], [6.86, 2.754, 1.806], [10.993, 8.135, 7.78], [9.647, 7.191, 10.906], [1.294, 9.833, 3.885], [6.131, 0.324, 9.582], [1.964, 7.231, 9.462], [8.977, 9.613, 9.812], [0.787, 5.81, 0.029], [6.646, 8.189, 1.988], [0.504, 6.564, 2.544], [5.074, 5.98, 5.009], [6.943, 5.874, 0.189], [7.042, 3.227, 4.774], [6.037, 0.655, 4.615], [2.736, 10.52, 6.959], [0.55, 10.709, 9.369], [4.955, 0.818, 2.109], [5.759, 9.445, 7.243], [2.438, 6.966, 4.516], [4.454, 3.053, 5.139], [9.045, 7.487, 2.36], [6.746, 8.446, 10.308], [10.071, 9.641, 1.362], [4.618, 2.503, 0.017], [8.938, 4.81, 2.735], [5.821, 2.424, 7.49], [1.367, 8.81, 1.344], [5.898, 5.607, 2.513], [4.443, 9.265, 4.771], [3.833, 8.503, 0.021], [8.862, 6.49, 8.533], [8.463, 8.79, 7.13], [10.71, 7.594, 4.87], [2.77, 4.34, 9.306], [7.838, 5.525, 5.052], [6.266, 3.916, 9.813], [4.402, 3.529, 2.492], [7.441, 10.591, 1.339], [8.127, 1.824, 10.826], [3.341, 1.54, 8.467], [6.617, 6.701, 7.141], [10.152, 5.328, 5.966], [7.166, 7.946, 4.769], [2.399, 1.622, 3.501], [1.499, 2.094, 6.25], [0.182, 3.59, 4.476], [10.022, 3.989, 0.309]], "Zr": [[9.136, 2.524, 1.42], [7.061, 9.747, 8.732], [0.795, 5.798, 4.536], [3.134, 2.053, 1.565], [6.943, 5.785, 9.053], [6.061, 4.46, 6.166], [5.64, 4.289, 0.829], [8.666, 6.887, 6.514], [9.937, 9.923, 7.984], [4.474, 3.089, 8.933], [10.108, 5.836, 1.328], [8.372, 8.773, 0.625], [0.524, 10.672, 0.401], [0.212, 3.73, 6.916], [6.355, 0.988, 0.462], [3.902, 5.845, 3.345], [7.463, 6.542, 3.281], [0.926, 3.858, 10.171], [2.367, 7.245, 0.561]]}}, "structure_relaxed_by_dft": {"cubic_cell_side_angstrom": 10.998, "positions_angstrom": {"Hf": [[3.475, 6.212, 8.516], [10.791, 8.632, 3.097], [10.799, 6.794, 9.261], [5.701, 2.33, 3.577], [5.333, 7.887, 5.966], [1.562, 0.793, 7.868], [5.393, 7.381, 0.54], [2.454, 3.157, 4.789], [9.039, 3.772, 4.666]], "La": [[4.816, 0.47, 6.62], [10.935, 0.856, 4.446], [3.357, 9.767, 2.694], [7.998, 2.318, 8.458], [1.715, 8.653, 6.098], [7.267, 10.028, 3.709]], "O": [[7.591, 4.419, 7.542], [2.267, 4.638, 3.44], [1.835, 4.728, 6.127], [8.306, 0.185, 7.824], [0.114, 10.807, 6.648], [9.562, 10.013, 3.979], [0.096, 4.996, 8.542], [0.43, 2.443, 8.686], [9.129, 2.087, 3.423], [1.806, 3.168, 0.746], [4.682, 4.779, 7.648], [10.64, 1.269, 1.112], [3.746, 7.45, 2.26], [2.346, 0.252, 0.963], [5.122, 6.726, 9.43], [9.525, 2.65, 6.341], [4.036, 5.662, 0.535], [3.622, 7.448, 6.978], [6.839, 2.746, 1.807], [10.934, 8.08, 7.73], [9.641, 7.198, 10.899], [1.289, 9.767, 3.906], [6.127, 0.349, 9.535], [1.955, 7.238, 9.44], [9.002, 9.624, 9.838], [0.777, 5.796, 0.018], [6.624, 8.178, 2.015], [0.495, 6.545, 2.552], [5.103, 5.982, 5.005], [6.943, 5.881, 0.188], [7.03, 3.251, 4.739], [6.046, 0.703, 4.647], [2.747, 10.529, 6.847], [0.596, 10.65, 9.33], [4.938, 0.806, 2.13], [5.732, 9.424, 7.265], [2.415, 6.952, 4.539], [4.435, 3.084, 5.123], [9.025, 7.473, 2.36], [6.752, 8.47, 10.33], [10.051, 9.655, 1.399], [4.602, 2.483, 0.012], [8.908, 4.807, 2.737], [5.807, 2.465, 7.462], [1.335, 8.784, 1.344], [5.847, 5.637, 2.475], [4.639, 9.214, 4.65], [3.82, 8.519, 0.064], [8.855, 6.487, 8.52], [8.417, 8.777, 7.196], [10.607, 7.551, 4.886], [2.752, 4.339, 9.258], [7.846, 5.511, 5.054], [6.246, 3.923, 9.803], [4.38, 3.545, 2.479], [7.429, 10.601, 1.345], [8.09, 1.837, 10.799], [3.331, 1.545, 8.442], [6.643, 6.675, 7.102], [10.144, 5.293, 5.965], [7.238, 7.92, 4.801], [2.38, 1.604, 3.498], [1.469, 2.08, 6.232], [0.179, 3.589, 4.457], [10.002, 3.983, 0.303]], "Zr": [[9.111, 2.513, 1.408], [7.063, 9.721, 8.73], [0.77, 5.768, 4.531], [3.12, 2.034, 1.566], [6.945, 5.787, 9.017], [6.08, 4.463, 6.175], [5.62, 4.294, 0.821], [8.72, 6.912, 6.455], [9.927, 9.909, 7.995], [4.456, 3.104, 8.927], [10.083, 5.826, 1.323], [8.369, 8.782, 0.652], [0.523, 10.64, 0.382], [0.2, 3.705, 6.916], [6.323, 0.994, 0.451], [3.884, 5.825, 3.4], [7.441, 6.522, 3.281], [0.914, 3.834, 10.161], [2.345, 7.223, 0.564]]}}, "run_times": ["melt and quench on the learned potential PET-MAD-S 1.6 (with VASP's single points, to correct its pressure), 6 runs (96 to 104 atoms): 6,571 to 11,717 s each on 4 vCPUs (AMD EPYC).", "r²SCAN+rVV10 relaxation in VASP, 6 runs (96 to 104 atoms): 499 to 1,305 s each on 16 vCPUs (AMD EPYC, Intel Xeon).", "r²SCAN response to a field in VASP, 4 runs (99 to 104 atoms): 2,224 to 5,062 s each on 16 vCPUs (AMD EPYC).", "r²SCAN+rVV10 force constants in VASP, 4 runs (99 to 104 atoms): 932 to 1,712 s each on 16 vCPUs (AMD EPYC, Intel Xeon).", "r²SCAN+rVV10 elastic constants in VASP, 6 runs (96 to 104 atoms): 1,156 to 2,658 s each on 16 vCPUs (AMD EPYC, Intel Xeon).", "HSE06 levels in VASP, 4 runs (99 to 104 atoms): 320 to 590 s each on 16 vCPUs (AMD EPYC, Intel Xeon).", "r²SCAN optical spectrum in VASP, 4 runs (99 to 104 atoms): 656 to 1,487 s each on 16 vCPUs (Intel Xeon)."]}